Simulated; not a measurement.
{"formula": "TlNiIrCl6", "space_group": "P312", "property": "altermagnetism and spin splitting", "method": {"name": "r²SCAN+U+rVV10 (U = 2.4 eV on Ni)", "program": "dft", "known_error": "Its classing of a given order agreed with a second analysis for all 137 antiferromagnets in our tests, so it is as sure as the calculated order and structure."}, "notes": ["These values belong to the calculated collinear order, which may well not be the real one, and another order would have others.", "The values leave out spin–orbit coupling.", "The remaining notes are on the crystal's structure and ground state.", "In our tests on five chlorides and bromides, the gap in r²SCAN with a U was up to 1.5 eV too narrow.", "With spin–orbit coupling a gap in r²SCAN+U+rVV10 is usually too narrow, so it needn't be nearer the real one than the gap without.", "r²SCAN+U+rVV10 can choose the wrong magnetic order, or give one to a crystal that really has none."], "caution": "The crystal's structure or ground state is in some doubt; see the notes after the results.", "structure": {"cell": {"a": 6.133, "c": 7.134}, "sites": [["Tl", "1a", 0, 0, 0], ["Ni", "1d", "1/3", "2/3", 0.5], ["Ir", "1f", "2/3", "1/3", 0.5], ["Cl", "6l", 0.3639, 0.0071, 0.6871]], "relaxed_in": "r²SCAN+U+rVV10 (U = 2.4 eV on Ni)", "starting_structure": "a calculated one from the Alexandria database"}, "values": {"is_altermagnet": false, "largest_spin_moment_within_a_sphere_μB": 1.67}, "ground_state": {"method": "r²SCAN+U+rVV10", "program": "dft", "energy_above_hull_meV_per_atom": 38, "magnetic_order": "antiferromagnetic", "kind_of_order_is_decided_in_this_method": false}, "notes_on_the_results": {"notes": ["In the calculated order, spins are opposed in 2/3 of the Ni–Ni pairs at 6.13 Å and in all at 7.13 Å. The real crystal's pattern can be another.", "It isn't an altermagnet, since a translation takes one spin's atoms to the other's, which makes the two spins' bands the same at every k-point. None of the orders that were searched is one.", "The remaining notes are on the crystal's structure and ground state.", "The magnetic order is undecided, since the lowest states are too close to rank with confidence.", "The gap depends on the order: in r²SCAN+U+rVV10 and on the same k-points, another state, with a net moment of 2.0 μB per formula unit, has a gap that is 0.08 eV narrower."]}}